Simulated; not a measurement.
{"formula": "C13H17BCl2N2", "space_group": "Cc", "property": "orbital make-up of the electronic states", "method": {"name": "r²SCAN+rVV10, with Löwdin's projections of the states", "program": "our DFT code", "known_error": "In our tests on 61 crystals, our DFT code and VASP agreed within 0.05 eV on a centre and 1 point on a share nine times in ten, but another choice of orbitals often changes a share by 10 to 60% of itself, and typically moves a centre by 0.1 eV, or by 0.3 for an early metal's d and 0.7 for a metal's p."}, "notes": ["Our DFT code projects the states on free atoms' orbitals, made orthogonal by Löwdin's method, and our own script averages over energy, so counts and shares are approximate.", "A shell's centre is the mean energy of the middle 80% of its filled states, over all its element's atoms, and its marks are the means around their 10% and 90% points. Its count includes its share of the bonds, so a formally empty shell has one too.", "What a shell has below the lowest energy that is counted, as in the 2s bands of N, O and F, is left out, so its count can be short.", "Energies are from the valence-band top, and states are counted down to −12 eV. A shell may have gaps between its marks, so its centre is a mean and needn't be a level. Weight in a distant band can pull a mark far out, and the centre too.", "The shares of the highest filled and the lowest empty state are means over any states that are degenerate with them. Those within 0.3 eV can differ, since a flatter band nearby can outweigh that state.", "The rest of the states lies in shells that aren't named, such as most elements' outer s, or in no orbital, as between the atoms.", "The remaining notes are on the crystal's structure and ground state.", "In a crystal of molecules, the gap in r²SCAN+rVV10 was typically 35 to 45% narrower than by G₀W₀ in our tests."], "values": {"filled_shells": {"C 2p": {"electrons_per_atom": 2.9, "centre_eV": -4.65, "lower_mark_eV": -8.6, "upper_mark_eV": -0.8}, "H 1s": {"electrons_per_atom": 0.6, "centre_eV": -5.14, "lower_mark_eV": -8.6, "upper_mark_eV": -2.7}, "B 2p": {"electrons_per_atom": 1.6, "centre_eV": -4.13, "lower_mark_eV": -7.3, "upper_mark_eV": -2.3}, "N 2p": {"electrons_per_atom": 2.9, "centre_eV": -5.54, "lower_mark_eV": -9.6, "upper_mark_eV": -1.6}, "Cl 3p": {"electrons_per_atom": 5.4, "centre_eV": -2.12, "lower_mark_eV": -4.7, "upper_mark_eV": -1.1}}, "shares_within_0.3_eV_of_the_valence_band_top_percent": {"C 2p": 78, "Cl 3p": 9, "H 1s": 9, "N 2p": 4, "the rest": 1}, "shares_within_0.3_eV_of_the_conduction_band_bottom_percent": {"C 2p": 69, "N 2p": 10, "B 2p": 5, "Cl 3p": 4, "H 1s": 3, "the rest": 9}, "shares_of_the_highest_filled_state_percent": {"C 2p": 78, "Cl 3p": 9, "H 1s": 9, "N 2p": 4, "the rest": 1}, "shares_of_the_lowest_empty_state_percent": {"C 2p": 60, "N 2p": 16, "B 2p": 7, "Cl 3p": 5, "H 1s": 4, "the rest": 9}}, "structure": {"cell": {"a": 14.963, "b": 7.358, "c": 13.061, "beta": 109.73}, "sites": [["C", "4a", 0, 0.0086, 0], ["C", "4a", 0.0026, 0.1334, 0.6966], ["C", "4a", 0.0186, 0.478, 0.971], ["C", "4a", 0.0774, 0.0404, 0.0939], ["C", "4a", 0.0804, 0.0279, 0.695], ["C", "4a", 0.091, 0.3931, 0.4619], ["C", "4a", 0.1518, 0.1744, 0.3839], ["C", "4a", 0.1777, 0.3478, 0.5337], ["C", "4a", 0.229, 0.4138, 0.645], ["C", "4a", 0.3081, 0.1401, 0.5351], ["C", "4a", 0.4229, 0.4077, 0.0042], ["C", "4a", 0.4249, 0.335, 0.1034], ["C", "4a", 0.4923, 0.1925, 0.7754], ["H", "4a", 0.0006, 0.2342, 0.2073], ["H", "4a", 0.0099, 0.363, 0.9156], ["H", "4a", 0.0029, 0.1922, 0.7728], ["H", "4a", 0.0393, 0.4242, 0.0533], ["H", "4a", 0.1366, 0.1194, 0.0877], ["H", "4a", 0.1904, 0.4745, 0.1656], ["H", "4a", 0.2368, 0.3061, 0.7052], ["H", "4a", 0.2997, 0.464, 0.6526], ["H", "4a", 0.3153, 0.0987, 0.6176], ["H", "4a", 0.3175, 0.0232, 0.4897], ["H", "4a", 0.3607, 0.2437, 0.5364], ["H", "4a", 0.3619, 0.3843, 0.9316], ["H", "4a", 0.3655, 0.2545, 0.1079], ["H", "4a", 0.4306, 0.2444, 0.7929], ["H", "4a", 0.4496, 0.0438, 0.952], ["H", "4a", 0.4814, 0.0484, 0.7556], ["H", "4a", 0.5004, 0.4374, 0.423], ["B", "4a", 0.1661, 0.0151, 0.3054], ["N", "4a", 0.0773, 0.2874, 0.3702], ["N", "4a", 0.2136, 0.2147, 0.4838], ["Cl", "4a", 0.1907, 0.2036, 0.8912], ["Cl", "4a", 0.2785, 0.0791, 0.2747]], "relaxed_in": "r²SCAN+rVV10", "starting_structure": "a measured one from the Crystallography Open Database"}, "ground_state": {"method": "r²SCAN+rVV10", "program": "our DFT code", "energy_above_hull_meV_per_atom": 176, "magnetic_order": "none"}, "run_times": {"this_property": ["Our DFT code, r²SCAN+rVV10 single point with density of states (70 atoms, 48 k-points, 405-point k-mesh for the density of states): 7.7 min on 16 vCPUs (Intel Xeon)."]}}